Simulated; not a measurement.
{"title": "Selective deposition: binding and first reactions of MoCl₅ [molybdenum pentachloride] on α-cristobalite SiO₂(101) with 4.9 single silanols per nm²", "notation": "A star marks what is bound to the surface.", "series": [{"series": "Selective deposition: MoCl₅ [molybdenum pentachloride] on each surface", "what_changes": "the surface"}, {"series": "Selective deposition: each precursor on α-cristobalite SiO₂(101) with 4.9 single silanols per nm²", "what_changes": "the precursor"}], "method": {"slab": "The slab was cut from the bulk crystal, with two sheets of tetrahedra. Its lowest layers are held at the bulk's places, and their cut bonds are capped with H. Its top was annealed with the learned potential PET-MAD-S 1.6, and r²SCAN+rVV10 then chose among several forms. For this record DFT relaxed all but the 40 held atoms of the slab's 112 (Si₃₂H₁₆O₆₄), in a periodic cell of 12.86 by 12.86 Å at 99° (1.63 nm²) that is 27.5 Å high.", "dft": "Plane-wave PAW DFT, with a cutoff of 540 eV (around which the plane waves fade out), the Γ point alone, Gaussian smearing of 0.01 eV and a dipole correction. Each gas is one molecule in a box, at the same cutoff. Structures were converged on r²SCAN+rVV10's own forces, to 0.03 eV/Å unless a doubt says otherwise, by our optimiser, in which a learned potential only chooses the next point. Each energy is then a single point with a search for lower electronic states, magnetic ones included. The values in HSE06-D3(BJ), optB88-vdW and rev-vdW-DF2 are such single points on r²SCAN+rVV10's structures, and not those methods' own minima or saddles. ωB97M-V was run only where r²SCAN+rVV10 gives the slab a gap of over 1.2 eV in all the states concerned.", "search_for_poses": "Poses of the whole molecule were proposed by the learned potential PET-MAD-S 1.6.0 and another learned potential, from 208 starts and by brief heating. DFT relaxed 6 of the lowest. The bound state is the lowest that stayed whole, of those and of the reactions' own starts, and a lower one may exist.", "search_for_reactions": "The sorts of reaction were chosen by rule, from the molecule's groups and the face's sites. Each was searched with the potential PET-MAD (PET-MAD-S 1.6, learned from r²SCAN without spin), with D3(BJ) added, from many docked starts at a few sites of each kind and from the lowest poses, by climbing from half-made bonds and by driving them. A second search with a learned potential proposed further paths. DFT followed the likeliest paths of the likeliest sorts, going by their tops and by how firmly their products are held. A product is its own path's, and a lower one may lie at another site. A saddle has a negative curvature in DFT, and was followed down on both sides. No barrier was searched for between the gas, the bound state and a path's own start, unless its outcome or doubts say so. A lower path, or another reaction altogether, may exist.", "warnings": "The optimiser's points go through the program's interface for dynamics, which can warn of a trajectory's energy whenever the search jumps to an unrelated structure. A real change of electronic state at a given structure shows against its single point, and is then listed as a doubt.", "states": "All of these are r²SCAN+rVV10's, unless a key names another method. An atom's number is its place in the cell, and a bonded neighbour is any atom within about 1.3 times the sum of the covalent radii, which at a saddle can be a mere contact. Energies count from the surface before the step, with any arriving gas far away. An imaginary wavenumber is from DFT's curvature along a direction that the optimiser's model gave, so its size is a lower limit. Atoms' moments are Hirshfeld's. A slab's gap and edges are those of the whole thin slab at its k-points, surface states and underside included, so they aren't the material's own. Where a molecule has no bound empty level, its LUMO is a state of its box. The dipole is the whole cell's, and is positive where its positive end is on top. Lists of vibrations hold the other atoms still, and so can give a smaller imaginary one. Positions are those of the molecule and the atoms that hold it, with the vacuum along +z."}, "known_errors": ["This method's transition states missed our check against measurements: r²SCAN+rVV10 put 18 of 19, mostly of small molecules on silicon and metals, lower against the gas than experiments do, and was off by 0.38 eV on average (76% of their mean size, or 3.7 decades in a rate at 250 °C), and rev-vdW-DF2 by 0.30 eV (59%). A second check judged r²SCAN+rVV10's mean errors by pass marks that we fixed beforehand. Its measurements are mostly of small molecules, and its desorptions mostly of weakly bound ones, near 200 K. The 55 free-energy barriers to desorption from metals were 22% off, mostly too high, which passes, but is no better than guessing one value for all (rev-vdW-DF2 was 30% off, mostly too low, and misses). Without Au and Ag r²SCAN+rVV10's error is 32%, which would miss. The 31 on bare oxides and graphite were 18% off, which passes (rev-vdW-DF2 was 29% off, and misses). The 20 prefactors of desorption were 1.5 decades off, mostly too high, which only just passes, but is no better than guessing one value for all. The 16 free-energy barriers to a first reaction on metals were 26% off, mostly too low, which misses (rev-vdW-DF2 was 26% off, mostly too low, and misses). The 14 free-energy barriers to a layer's decomposition on metals were 51% off, mostly too high, which misses, and is no better than guessing one value for all (rev-vdW-DF2 was 50% off, and misses). The worst was four times too high, in a perfect layer that left its fragments no free site, and 3 more layers gave no value. The 10 chances that a precursor reacts at a collision were 4.2 decades off, too high in 8, which misses, and is no better than guessing one value for all (rev-vdW-DF2 was 4.0 decades off, too high in 8, and misses). About half of those references are our estimates from the dose that saturates a face, whereas the calculation is for its best site. The 12 chances that H₂ or CH₄ reacts at a collision with a metal were 1.6 decades off, too high in 12, which passes (rev-vdW-DF2 was 1.0 decades off, too high in 10, and passes). The 43 full layers' densities were 27% off, which misses. On metals the outcome was right for 42 of 43 molecules that react on heating, and 18 of 27 that leave whole, which misses. Another 5 of its slowest cases hadn't ended. No rate was checked for a precursor of Mo, Ru or Hf, on a native oxide, or for any precursor on a layer.", "In r²SCAN+rVV10, 39 bound states moved by 0.02 eV on average (1% of the binding), and by 0.2 eV at most. The tops of 34 fastest reactions moved by 0.11 eV (11% of the barrier): four were lower by 0.1 to 0.5 eV, and three were higher, the worst by 0.8 and 1.2 eV. Once a slower reaction's top fell by 0.5 eV, which made it the fastest. Both searches share their potentials and their rules for sites, so they can miss the same path.", "Outside the rates, energies are electronic ones, extrapolated to no smearing, with no zero-point, thermal or entropy terms and no spin–orbit coupling. They hold for this slab and coverage, and the slab's size wasn't varied for this case.", "The face is one ideal slab, without steps, defects or impurities other than any that its description names, and it carries one such molecule in each cell.", "These are calculated steps on ideal slabs, and no forecast of whether or where a film grows, even where the methods agree. A rule that we built on such steps called 22 of 50 published cases of selective deposition rightly (44%), where always saying “no selectivity” gets 25."], "doubts": ["Some of these results are doubtful; see the notes after them."], "binding": {"value": {"quantity": "adsorption energy, which is negative where it binds. With its sign turned it's the barrier to desorption, if none lies in the way of adsorption", "eV": {"r²SCAN+rVV10": -1.05, "HSE06-D3(BJ)": -1.16, "optB88-vdW": -1.07, "rev-vdW-DF2": -0.86}, "agreement": "The slab's 4 methods with dispersion agree on the sign, and span 0.30 eV, or 29% of r²SCAN+rVV10's value."}, "relaxed_poses_above_the_lowest_in_r²SCAN+rVV10_eV": "0.00, 0.00, 0.01, 0.35, 0.36, 0.36. These are the relaxations' own energies, before any search for a lower magnetic state.", "held_by": "1 bond between its Mo and the face's O and 4 hydrogen bonds between its Cl and the face's H", "shortest_distances_Å": {"its Mo to the face's O": 1.86, "its Cl to the face's H": 1.83}, "its_most_stretched_bond": "Mo–Cl, by 13%", "states": {"the surface alone": {"bonded_neighbours_Å": {"O98": "H102 0.97, Si74 1.63", "H102": "O98 0.97"}, "bader_charges_e": {"O98": -1.46, "H102": 0.62}, "gap_eV": {"r²SCAN+rVV10": 6.72, "HSE06-D3(BJ)": 7.77}, "band_edges_from_the_vacuum_eV": {"r²SCAN+rVV10": {"highest_filled": -8.31, "lowest_empty": -1.59}, "HSE06-D3(BJ)": {"highest_filled": -9.17, "lowest_empty": -1.4}}, "dipole_e_Å": -0.08}, "the free molecule": {"bonded_neighbours_Å": {"Mo113": "Cl118 2.22, Cl117 2.24, Cl114 2.24, Cl116 2.31, Cl115 2.31", "Cl117": "Mo113 2.24"}, "bader_charges_e": {"Mo113": 2.08, "Cl117": -0.39}, "moments_muB": {"molecule": 1.0, "Mo113": 0.79}, "homo_lumo_gap_eV": {"r²SCAN+rVV10": 0.49, "HSE06-D3(BJ)": 1.66}}, "the bound molecule": {"bonded_neighbours_Å": {"O98": "Si74 1.64, Mo113 1.86", "H102": "O105 1.05", "Mo113": "O98 1.86, Cl114 2.27, Cl118 2.29, Cl116 2.32, Cl115 2.43, Cl117 2.53", "Cl117": "Mo113 2.53"}, "bader_charges_e": {"O98": -1.32, "H102": 0.63, "Mo113": 2.27, "Cl117": -0.6, "sum over the atoms from the gas": -0.26}, "moments_muB": {"cell": 1.0, "Mo113": 0.8}, "gap_eV": {"r²SCAN+rVV10": 0.86, "HSE06-D3(BJ)": 2.07}, "dipole_e_Å": -0.51}}, "vibrations": {"method": "r²SCAN+rVV10, harmonic, with imaginary wavenumbers written as negative", "moving_atoms": "H3Cl5MoO2", "zero_point_energy_less_the_reactants_eV": -0.02, "wavenumbers_per_cm": [3514, 2797, 2336, 1586, 964, 918, 883, 854, 649, 581, 497, 426, 386, 366, 351, 320, 308, 280, 256, 218, 208, 181, 175, 166, 145, 138, 111, 93, 77, 65, 46, 44, 39]}, "positions_Å": "Si74 1.22 10.58 12.30; O98 1.31 11.20 13.81; H102 4.18 12.25 14.87; O105 4.82 11.68 14.27; Mo113 1.21 10.92 15.65; Cl114 1.50 10.64 17.88; Cl115 3.18 9.53 15.35; Cl116 -0.59 12.35 15.93; Cl117 2.78 12.90 15.86; Cl118 -0.16 9.11 15.39"}, "reactions": [{"sort": "exchange of its Cl with the face's O–H", "equation": "O–H* + MoCl₅ → O–MoCl₄* + HCl", "reacting_bonds": {"where_the_path's_search_began": "at an OH bonded to one Si, with the proton of a neighbour, an OH bonded to one Si", "bonds_to_form": ["H109–Cl115", "Mo113–O98"], "bonds_to_break": ["O105–H109"], "pairs_that_the_search_drew_together": ["H102–O105"], "bonds_free_to_break_or_stay": ["Mo113–Cl115", "O98–H102"]}, "outcome": "One saddle was found on the path.", "doubts": ["Some of these results are doubtful; see the notes after them."], "values": [{"quantity": "barrier, from the bound molecule to the highest later saddle", "eV": {"r²SCAN+rVV10": 0.06, "HSE06-D3(BJ)": 0.08, "optB88-vdW": 0.04, "rev-vdW-DF2": 0.04}, "agreement": "The slab's 4 methods with dispersion span 0.04 eV, about a value near zero."}, {"quantity": "energy of the highest later saddle, from the reactants apart", "eV": {"r²SCAN+rVV10": -0.99, "HSE06-D3(BJ)": -1.08, "optB88-vdW": -1.03, "rev-vdW-DF2": -0.82}, "agreement": "The slab's 4 methods with dispersion agree on the sign, and span 0.26 eV, or 26% of r²SCAN+rVV10's value."}, {"quantity": "energy of an earlier saddle, which the molecule crosses as it binds, from the reactants apart", "eV": {"r²SCAN+rVV10": -0.44, "HSE06-D3(BJ)": -0.49, "optB88-vdW": -0.48, "rev-vdW-DF2": -0.26}, "agreement": "The slab's 4 methods with dispersion agree on the sign, and span 0.23 eV, or 52% of r²SCAN+rVV10's value."}, {"quantity": "reaction energy with all the products on the surface, from the reactants apart", "eV": {"r²SCAN+rVV10": -1.0, "HSE06-D3(BJ)": -1.1, "optB88-vdW": -1.07, "rev-vdW-DF2": -0.84}, "agreement": "The slab's 4 methods with dispersion agree on the sign, and span 0.26 eV, or 26% of r²SCAN+rVV10's value."}, {"quantity": "reaction energy with the by-product in the gas, from the reactants apart", "eV": {"r²SCAN+rVV10": -0.53, "HSE06-D3(BJ)": -0.75, "optB88-vdW": -0.62, "rev-vdW-DF2": -0.44}, "agreement": "The slab's 4 methods with dispersion agree on the sign, and span 0.31 eV, or 58% of r²SCAN+rVV10's value."}, {"quantity": "desorption energy of the by-product, which includes the surface's relaxation afterwards, with no barrier searched for", "eV": {"r²SCAN+rVV10": 0.48, "HSE06-D3(BJ)": 0.35, "optB88-vdW": 0.45, "rev-vdW-DF2": 0.4}, "agreement": "The slab's 4 methods with dispersion agree on the sign, and span 0.13 eV, or 27% of r²SCAN+rVV10's value."}], "states": [{"state": "the path's start", "is": "a minimum", "energy_eV": -1.05, "lengths_Å": {"H109–Cl115": 1.97, "Mo113–O98": 1.86, "O105–H109": 1.02, "H102–O105": 1.05, "Mo113–Cl115": 2.43, "O98–H102": 3.23}, "bonded_neighbours_Å": {"O98": "Si74 1.64, Mo113 1.86", "H102": "O105 1.05", "O105": "H109 1.02, H102 1.05, Si81 1.71", "H109": "O105 1.02", "Mo113": "O98 1.86, Cl114 2.27, Cl118 2.29, Cl116 2.32, Cl115 2.43, Cl117 2.53", "Cl115": "Mo113 2.43"}, "bader_charges_e": {"O98": -1.32, "H102": 0.63, "O105": -1.39, "H109": 0.65, "Mo113": 2.27, "Cl115": -0.55, "sum over the atoms from the gas": -0.26}, "moments_muB": {"cell": 1.0, "Mo113": 0.8}, "gap_eV": {"r²SCAN+rVV10": 0.86, "HSE06-D3(BJ)": 2.07}, "dipole_e_Å": -0.51}, {"state": "the saddle", "is": "a saddle", "energy_eV": -0.99, "lengths_Å": {"H109–Cl115": 1.49, "Mo113–O98": 1.85, "O105–H109": 1.3, "H102–O105": 0.99, "Mo113–Cl115": 2.57, "O98–H102": 3.4}, "angles_deg": {"O105–H109–Cl115": 167, "Mo113–Cl115–H109": 100, "Cl115–Mo113–O98": 81, "H102–O98–Mo113": 79}, "imaginary_wavenumber_per_cm": 180, "bonded_neighbours_Å": {"O98": "Si74 1.65, Mo113 1.85", "H102": "O105 0.99", "O105": "H102 0.99, Si81 1.67", "H109": "Cl115 1.49", "Mo113": "O98 1.85, Cl114 2.27, Cl116 2.27, Cl118 2.30, Cl117 2.45, Cl115 2.57", "Cl115": "H109 1.49, Mo113 2.57"}, "bader_charges_e": {"O98": -1.3, "H102": 0.63, "O105": -1.4, "H109": 0.53, "Mo113": 2.26, "Cl115": -0.48}, "moments_muB": {"cell": 1.0, "Mo113": 0.8}, "gap_eV": {"r²SCAN+rVV10": 0.92, "HSE06-D3(BJ)": 2.13}, "dipole_e_Å": -0.4}, {"state": "the path's end", "is": "a minimum", "energy_eV": -1.0, "lengths_Å": {"H109–Cl115": 1.37, "Mo113–O98": 1.84, "O105–H109": 1.56, "H102–O105": 0.98, "Mo113–Cl115": 2.64, "O98–H102": 3.44}, "bonded_neighbours_Å": {"O98": "Si74 1.65, Mo113 1.84", "H102": "O105 0.98", "O105": "H102 0.98, Si81 1.65", "H109": "Cl115 1.37", "Mo113": "O98 1.84, Cl116 2.26, Cl114 2.27, Cl118 2.31, Cl117 2.43, Cl115 2.64", "Cl115": "H109 1.37, Mo113 2.64"}, "bader_charges_e": {"O98": -1.29, "H102": 0.62, "O105": -1.42, "H109": 0.46, "Mo113": 2.25, "Cl115": -0.4}, "moments_muB": {"cell": 1.0, "Mo113": 0.79}, "gap_eV": {"r²SCAN+rVV10": 0.94, "HSE06-D3(BJ)": 2.14}, "dipole_e_Å": -0.31}, {"state": "the surface after the step", "is": "a minimum", "lengths_Å": {"Mo113–O98": 1.79, "H102–O105": 0.97, "O98–H102": 3.41}, "bonded_neighbours_Å": {"O98": "Si74 1.68, Mo113 1.79", "H102": "O105 0.97", "O105": "H102 0.97, Si81 1.62", "Mo113": "O98 1.79, Cl114 2.25, Cl116 2.25, Cl118 2.29, Cl117 2.39"}, "bader_charges_e": {"O98": -1.24, "H102": 0.62, "O105": -1.46, "Mo113": 2.23}, "moments_muB": {"cell": 1.0, "Mo113": 0.78}, "gap_eV": {"r²SCAN+rVV10": 0.89, "HSE06-D3(BJ)": 2.12}, "band_edges_from_the_vacuum_eV": {"r²SCAN+rVV10": {"highest_filled": -6.77, "lowest_empty": -5.88}, "HSE06-D3(BJ)": {"highest_filled": -7.68, "lowest_empty": -5.56}}, "dipole_e_Å": -0.21}, {"state": "the leaving gas", "is": "a molecule of HCl", "lengths_Å": {"H109–Cl115": 1.28}, "bonded_neighbours_Å": {"H109": "Cl115 1.28", "Cl115": "H109 1.28"}, "bader_charges_e": {"H109": 0.29, "Cl115": -0.29}, "homo_lumo_gap_eV": {"r²SCAN+rVV10": 7.77, "HSE06-D3(BJ)": 8.29}}], "vibrations_at_its_top": {"method": "r²SCAN+rVV10, harmonic, with imaginary wavenumbers written as negative", "moving_atoms": "H3Cl5MoO2", "zero_point_energy_less_the_reactants_eV": -0.1, "wavenumbers_per_cm": [3482, 3323, 1392, 1008, 950, 940, 883, 874, 593, 525, 495, 426, 388, 375, 356, 340, 315, 269, 244, 213, 199, 180, 166, 154, 131, 121, 99, 95, 76, 53, 50, 38, -139]}, "positions_Å": {"the saddle": "Si74 1.21 10.58 12.31; Si81 5.08 12.31 12.74; O98 1.32 11.22 13.83; H102 4.36 12.30 14.88; O105 4.82 11.67 14.27; H109 4.14 10.62 14.63; Mo113 1.15 11.02 15.66; Cl114 1.52 10.50 17.83; Cl115 3.28 9.61 15.30; Cl116 -0.67 12.34 15.98; Cl117 2.64 12.95 15.94; Cl118 -0.14 9.13 15.33", "the surface after the step": "Si74 1.21 10.54 12.25; Si81 5.11 12.22 12.77; O98 1.31 11.21 13.79; H102 4.49 11.81 14.89; O105 4.92 11.38 14.14; Mo113 1.09 11.04 15.56; Cl114 2.43 9.68 16.73; Cl116 -0.45 12.33 16.56; Cl117 2.67 12.78 16.01; Cl118 -0.45 9.36 15.35"}, "notes_on_the_results": {"doubts": ["Its path starts from a form in which a proton has moved. The one way there that DFT traced has a saddle above the rest of its path, at about -0.44 eV in r²SCAN+rVV10. The bound molecule lies behind that too, so it counts in the rate from the gas, but not in the barrier from there. Another way might be lower."]}}], "rates": {"about": "Rates are by transition-state theory, from each named method's energies on r²SCAN+rVV10's structures, with a value for each temperature. The spread is the range of the methods' logarithms. rev-vdW-DF2 and optB88-vdW are close kin, so their agreement shows little. Gases are ideal, with their translation, rigid rotation, symmetry number and spin. Calculated vibrations are r²SCAN+rVV10's harmonic ones, of the whole molecule and of the surface's light atoms that it engages. A small imaginary one counts as real, and any under 50 cm⁻¹ is raised to that. Every site is taken to cover 0.2 nm², to match the calculated one, to ignore its neighbours and to trap each molecule that strikes it while it's empty. Desorption follows from that by detailed balance. Where an earlier saddle lies between the gas and the bound molecule, desorption has to cross that too. “At once” marks a constant over kT/h, about 10¹³ s⁻¹, where this theory fails and no spread is given. A reaction's rate is how fast an unreacted site is converted for good, if that were its only reaction. A product can fall back until its by-product leaves, or until a further step uses it up, which is assumed to take a second. Only the time that a site spends unreacted is counted, so a rate can exceed that step's. The rate includes the wait for a molecule, so it can't exceed the collisions, and methods that all reach that limit may still differ on the barrier. Tunnelling, other conformers and a weakly bound molecule's free gliding are left out, so the spread isn't the whole error. These are single steps on an ideal face, and not rates of growth.", "celsius": [150, 250, 350, 450], "gas_pressure_Pa": 10, "log10_collisions_with_a_site_per_second": [4.2, 4.1, 4.1, 4.1], "the_whole_molecule": {"vibrations": "calculated and estimated", "entropy_of_adsorption_J_per_mol_K_at_250_C_and_1_bar": -207, "desorption": {"log10_prefactor_per_second_at_250_C": 12.7, "arrhenius_activation_energy_eV_at_250_C": {"r²SCAN+rVV10": 0.61, "rev-vdW-DF2": 0.59, "optB88-vdW": 0.6, "HSE06-D3(BJ)": 0.68}, "log10_rate_constant_per_second": {"r²SCAN+rVV10": [5.5, 6.9, 7.8, 8.5], "rev-vdW-DF2": [5.6, 7.0, 7.9, 8.6], "optB88-vdW": [5.5, 7.0, 7.9, 8.6], "HSE06-D3(BJ)": [4.6, 6.3, 7.3, 8.1], "spread": [1.0, 0.7, 0.6, 0.5]}}, "log10_share_of_sites_taken_if_it_did_not_react": {"r²SCAN+rVV10": [-2.3, -4.7, -6.3, -7.4], "rev-vdW-DF2": [-4.6, -6.5, -7.8, -8.8], "optB88-vdW": [-2.0, -4.5, -6.1, -7.3], "HSE06-D3(BJ)": [-1.0, -3.6, -5.4, -6.7], "spread": [3.6, 2.9, 2.4, 2.1]}}, "reactions": [{"equation": "O–H* + MoCl₅ → O–MoCl₄* + HCl", "vibrations": "calculated", "over_its_transition_state_from_the_bound_molecule": {"log10_prefactor_per_second_at_250_C": 12.7, "arrhenius_activation_energy_eV_at_250_C": {"r²SCAN+rVV10": 0.0, "HSE06-D3(BJ)": 0.02}, "log10_rate_constant_per_second": {"r²SCAN+rVV10": [12.7, 12.7, 12.7, 12.7], "rev-vdW-DF2": [12.9, 12.8, 12.8, 12.8], "optB88-vdW": [12.8, 12.8, 12.8, 12.8], "HSE06-D3(BJ)": [12.4, 12.4, 12.5, 12.5], "spread": [0.5, 0.4, 0.3, 0.3]}}, "log10_reverse_rate_constant_per_second": {"r²SCAN+rVV10": [12.7, 12.7, 12.6, 12.6], "rev-vdW-DF2": [12.7, 12.6, 12.6, 12.6], "optB88-vdW": [12.4, 12.4, 12.4, 12.4], "HSE06-D3(BJ)": [12.6, 12.6, 12.5, 12.5], "spread": [0.3, 0.3, 0.2, 0.2]}, "desorption_of_its_by_product": {"log10_prefactor_per_second_at_250_C": 16.8, "arrhenius_activation_energy_eV_at_250_C": {"r²SCAN+rVV10": 0.43, "optB88-vdW": 0.4}, "log10_rate_constant_per_second": {"r²SCAN+rVV10": [11.7, 12.6, "at once", "at once"], "rev-vdW-DF2": [12.6, "at once", "at once", "at once"], "optB88-vdW": [12.0, 12.9, "at once", "at once"], "HSE06-D3(BJ)": ["at once", "at once", "at once", "at once"]}}, "log10_chance_that_a_colliding_molecule_reacts_before_it_leaves": {"r²SCAN+rVV10": [-1.0, -1.9, -2.6, -3.0], "rev-vdW-DF2": [-3.1, -3.7, -4.1, -4.3], "optB88-vdW": [-0.6, -1.6, -2.3, -2.8], "HSE06-D3(BJ)": [-0.5, -1.5, -2.2, -2.7], "spread": [2.6, 2.2, 1.9, 1.6]}, "log10_rate_per_site_per_second": {"r²SCAN+rVV10": [3.2, 2.2, 1.5, 1.0], "rev-vdW-DF2": [1.1, 0.4, 0.0, -0.2], "optB88-vdW": [3.6, 2.5, 1.8, 1.3], "HSE06-D3(BJ)": [3.7, 2.7, 1.9, 1.4], "spread": [2.6, 2.3, 1.9, 1.6]}}]}, "notes_on_the_results": {"doubts": ["One of the face's protons moved to, or well towards, another atom under the bound molecule. The binding includes that, and no barrier to it was searched for."]}, "run_times": ["placing of the adsorbate's starts, by geometry alone: 3 s on 4 vCPUs (AMD EPYC).", "relaxations with a learned potential, and not DFT, 2 runs (118 atoms): 2 to 31 s each on one shared H100.", "anneals by molecular dynamics, and relaxations with a learned potential, and not DFT, 2 runs (116 to 118 atoms): 51 to 52 s each on one shared H100.", "search for poses with the learned potential PET-MAD-S 1.6.0 and D3 (118 atoms): 1,065 s on 16 vCPUs (Intel Xeon).", "r²SCAN+rVV10 relaxation, with the learned potential PET-MAD choosing the steps, 10 runs (112 to 118 atoms): 32 to 782 s each on 16 vCPUs (AMD EPYC, Intel Xeon).", "r²SCAN+rVV10 single point, with a search for lower electronic states, 9 runs (112 to 118 atoms): 52 to 578 s each on 16 vCPUs (AMD EPYC, Intel Xeon).", "r²SCAN+rVV10 relaxation of a molecule in the DFT code, with the learned potential PET-MAD choosing the steps, 2 runs (2 to 6 atoms): 17 to 104 s each on 8 vCPUs (AMD EPYC).", "r²SCAN+rVV10 single point of a molecule in the DFT code, with a search for lower electronic states, 2 runs (2 to 6 atoms): 39 to 59 s each on 8 vCPUs (AMD EPYC, Intel Xeon).", "search for the step's paths with the learned potential PET-MAD and D3(BJ) (118 atoms): 4,107 s on 16 vCPUs (AMD EPYC).", "first guesses at the step's saddles with the learned potential PET-MAD and D3(BJ) (118 atoms): 420 s on 16 vCPUs (AMD EPYC).", "searches for saddles and their ends with a learned potential, and not DFT, 3 runs (118 atoms): 18 to 262 s each on one shared H100.", "turning groups about their bonds, with no energies: 2 s on 4 vCPUs (Intel Xeon).", "checks of the proposed structures with the learned potential PET-MAD and D3(BJ) (118 atoms): 508 s on 8 vCPUs (Intel Xeon).", "r²SCAN+rVV10 search for saddles and their ends in the DFT code, with the learned potential PET-MAD choosing the steps (118 atoms): 2,748 s on 32 vCPUs (Intel Xeon).", "rev-vdW-DF2 single point of a molecule in the DFT code, with a search for lower electronic states, 2 runs (2 to 6 atoms): 32 to 35 s each on 8 vCPUs (AMD EPYC, Intel Xeon).", "optB88-vdW single point of a molecule in the DFT code, with a search for lower electronic states, 2 runs (2 to 6 atoms): 32 to 36 s each on 8 vCPUs (AMD EPYC, Intel Xeon).", "HSE06-D3(BJ) single point of a molecule in the DFT code, with a search for lower electronic states (6 atoms): 16 s on one H200.", "HSE06-D3(BJ) single point of a molecule in the DFT code, with a search for lower electronic states (2 atoms): 30 s on 8 vCPUs (Intel Xeon).", "rev-vdW-DF2 single point, with a search for lower electronic states, 2 runs (112 to 118 atoms): 79 to 211 s each on 16 vCPUs (AMD EPYC, Intel Xeon).", "optB88-vdW single point, with a search for lower electronic states, 2 runs (112 to 118 atoms): 38 to 204 s each on 16 vCPUs (AMD EPYC, Intel Xeon).", "HSE06-D3(BJ) single point, with a search for lower electronic states, 2 runs (112 to 118 atoms): 155 to 960 s each on 16 vCPUs (AMD EPYC, Intel Xeon).", "rev-vdW-DF2 single points on 4 structures in the DFT code, with a search for lower electronic states (118 atoms): 1,115 s on 16 vCPUs (Intel Xeon).", "optB88-vdW single points on 4 structures in the DFT code, with a search for lower electronic states (118 atoms): 334 s on 16 vCPUs (AMD EPYC).", "HSE06-D3(BJ) single points on 4 structures in the DFT code, with a search for lower electronic states (118 atoms): 1,245 s on 16 vCPUs (AMD EPYC).", "r²SCAN+rVV10 force constants by finite differences in the DFT code, 7 runs (112 to 118 atoms): 213 to 6,168 s each on 16 vCPUs (AMD EPYC, Intel Xeon).", "r²SCAN+rVV10 force constants by finite differences in the DFT code, 2 runs (2 to 6 atoms): 57 to 446 s each on 8 vCPUs (AMD EPYC, Intel Xeon).", "r²SCAN+rVV10 search for saddles and their ends in the DFT code, with the learned potential PET-MAD choosing the steps, 2 runs (118 atoms): 2,830 to 3,968 s each on 16 vCPUs (AMD EPYC, Intel Xeon)."]}